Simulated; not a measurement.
{"material": "Pm-3m YPt₃(111) on P-3m1 Sc₂C(0001)", "family": "joints between two conductors", "design": {"substrate": "Sc2C", "film": "YPt3", "fit": 1}, "method": "One abrupt interface between two stoichiometric slabs in vacuum, at 0 K, with the film strained to the substrate. Indices are on the axes of each space group's standard setting. Each crystal was relaxed beforehand in r²SCAN+rVV10 in VASP. The learned potential PET-MAD ranked its faces and endings, and with D3 chose the arrangement, and but for magnetic metals and some other magnets set the film's thinning and inner displacements and each slab's far face, which DFT holds as they are. r²SCAN+rVV10 in our DFT code (PAW, 480 eV, dipole correction) relaxed up to 6 Å on each side of the interface, and the same atoms of each slab alone, for up to three pairs of endings. The values are those of the pair with the highest work of separation less the cost of its two cuts, which is the potential's less what the bare slabs gain in DFT.", "check_against_measurements": {"summary": "The works were compared with published values for 30 pairs. The 6 pairs of solid elements, whose values rest on estimated surface energies, were 0.27 J/m² off (root mean square), but the 24 of a metal on a carbide, nitride or boride, mostly measured as liquid drops and then raised by 28% (the median by which the solid metals' calculated surface energies exceed their liquids' measured surface tensions), were 1.3 J/m² too high on average, and their differences hardly beat predicting none (1.15 against 1.26 J/m²). The work functions of 41 faces, nearly all of elements, were 0.31 eV off, and 0.11 eV too low on average. Works between other compounds, and the distance, are unchecked. About a fifth of the library was added after this comparison: most of its magnets, ordered alloys and semimetals, every crystal of over 24 atoms, and those with Pr, Nd or a noble gas.", "properties": {"work of separation": {"bar": "missed, with an error in a change of 1.18 J/m², against a bar of 0.45 and 1.44 for predicting no change", "least_change_taken_as_resolved": "1.45 J/m²"}, "contact potential": {"bar": "missed, with an error in a change of 0.41 eV, against a bar of 0.30 and 0.82 for predicting no change", "least_change_taken_as_resolved": "0.45 eV"}}}, "warnings": ["Nothing tests whether the two crystals would react, or whether this interface could be grown. Other faces, endings or oxygen contents can give very different values."], "caution": "Some of these results are doubtful; see the notes after them.", "substrate": {"formula": "Sc2C", "space_group": "P-3m1", "lattice_lengths_A": [3.322, 3.322, 5.645], "face": "(0001)", "cells_in_the_ending": 1, "outer_planes_before_relaxing": "Sc, C at 1.2 Å, Sc at 2.5 Å", "bare_work_function_eV": 4.23}, "film": {"formula": "YPt3", "space_group": "Pm-3m", "lattice_lengths_A": [4.088, 4.088, 4.088], "face": "(111)", "cells_in_the_ending": 1, "outer_planes_before_relaxing": "YPt₃, YPt₃ at 2.4 Å", "note": "The lattice lengths are the unstrained crystal's, and the bare levels the strained film's.", "bare_work_function_eV": 4.38}, "fit": "1 cell of YPt₃(111) on 3 of Sc₂C(0001), with [1-10] along [1-100], in 28.7 Å² and 47 atoms; the film is strained by −0.5% and −0.5% in the plane and +0.5% along its normal", "values": {"work_of_separation_J_per_m2": 3.76, "shortest_distance_across_A": 2.73, "contact_potential_eV": 0.15}, "standard_errors": {}, "definitions": {"work_of_separation_J_per_m2": "The energy to part the interface into two relaxed slabs, with the film still strained.", "shortest_distance_across_A": "The shortest distance between an atom of the substrate and one of the film.", "contact_potential_eV": "The film's work function less the substrate's, on the bare faces that join."}, "search": ["the learned potential PET-MAD, with D3's dispersion, relaxed 32 placings, and has a work of separation of 3.80 J/m² for this one", "Sc₂C ends, before relaxing and in one cell of its face, in Sc, C at 1.2 Å, Sc at 2.5 Å", "YPt₃ ends, before relaxing and in one cell of its face, in YPt₃, YPt₃ at 2.4 Å"], "other_endings": [], "bonding": "shortest distance across 2.73 Å (Pt–Sc, the film's atom first); contacts within 1.17 times their covalent radii and 0.7 Å of both atoms' shortest: Pt–Sc 20.9 per nm² at 2.73–2.85 Å, Y–Sc 3.5 per nm² at 2.96 Å", "structure": {"cell_A": [[0.0, 5.754, 0.0], [-4.983, -2.877, 0.0], [0.0, 0.0, 40.32]], "symbols": "Sc C Sc Sc C Sc Sc C Sc Sc C Sc Sc C Sc Sc C Sc Sc C Sc Sc C Sc Sc C Sc Y Pt Pt Pt Y Pt Pt Pt Y Pt Pt Pt Y Pt Pt Pt Y Pt Pt Pt", "substrate_atoms": 27, "positions_from_the_learned_potential_A": [[-1.65, 0.95, 7.28], [-3.31, -0.01, 8.45], [-3.31, 1.91, 9.72], [-1.66, 0.96, 12.74], [-3.32, -0.0, 13.97], [-3.32, 1.92, 15.21], [-1.62, 1.01, 18.34], [-3.27, 0.01, 19.49], [-3.28, 1.87, 20.85], [-3.31, 3.83, 7.28], [-4.97, 2.87, 8.45], [-4.97, -0.97, 9.72], [-3.32, -1.92, 12.74], [0.0, 0.0, 13.97], [-0.0, 1.92, 15.21], [-3.28, 3.83, 18.36], [-4.96, 2.88, 19.52], [-4.95, -1.02, 20.89], [-4.97, 0.95, 7.28], [-1.65, 2.87, 8.45], [-1.65, 4.79, 9.72], [-4.98, 0.96, 12.74], [-1.66, 2.88, 13.97], [-1.66, 4.8, 15.21], [-4.96, 0.95, 18.37], [-1.63, 2.92, 19.62], [-1.66, -0.83, 20.73], [-4.82, -1.62, 33.04], [-2.32, -0.19, 32.79], [-2.32, 2.71, 32.79], [-4.83, 1.26, 32.79], [-1.5, 4.13, 30.47], [-4.0, 2.71, 30.48], [-4.0, -0.2, 30.48], [-1.48, 1.26, 30.48], [-3.16, 1.25, 28.12], [-0.67, 2.69, 28.12], [-0.67, -0.18, 28.12], [-3.16, -1.62, 28.12], [-4.83, -1.59, 25.64], [-2.33, -0.17, 25.78], [-2.35, 2.68, 25.78], [-4.8, 1.27, 25.77], [-1.49, 4.07, 23.59], [-4.03, 2.75, 23.2], [-3.91, -0.07, 23.17], [-1.56, 1.23, 23.1]], "relaxed_positions_A": [[-1.65, 0.95, 7.28], [-3.31, -0.01, 8.45], [-3.31, 1.91, 9.72], [-1.66, 0.96, 12.74], [-3.32, 0.0, 13.97], [-3.32, 1.92, 15.21], [-1.57, 0.79, 18.45], [-3.21, -0.21, 19.59], [-3.23, 1.69, 20.97], [-3.31, 3.83, 7.28], [-4.97, 2.87, 8.45], [-4.97, -0.97, 9.72], [-3.32, -1.92, 12.74], [0.0, 0.0, 13.97], [0.0, 1.92, 15.21], [-3.25, 3.62, 18.45], [-4.92, 2.66, 19.6], [-4.9, -1.19, 21.03], [-4.97, 0.95, 7.28], [-1.65, 2.87, 8.45], [-1.65, 4.79, 9.72], [-4.98, 0.96, 12.74], [-1.66, 2.88, 13.97], [-1.66, 4.8, 15.21], [-4.88, 0.74, 18.45], [-1.58, 2.7, 19.62], [-1.57, -1.14, 20.79], [-4.9, -1.37, 33.14], [-2.4, 0.05, 32.89], [-2.4, 2.96, 32.89], [-4.91, 1.5, 32.89], [-1.57, 4.38, 30.57], [-4.07, 2.96, 30.58], [-4.07, 0.05, 30.58], [-1.55, 1.5, 30.58], [-3.23, 1.5, 28.22], [-0.74, 2.94, 28.22], [-0.74, 0.06, 28.22], [-3.23, -1.37, 28.22], [-4.89, -1.36, 25.72], [-2.42, 0.09, 25.89], [-2.42, 2.91, 25.88], [-4.86, 1.51, 25.88], [-1.57, 4.38, 23.74], [-4.05, 2.96, 23.24], [-4.04, 0.16, 23.24], [-1.61, 1.51, 23.23]], "largest_force_eV_per_A": 0.034}, "notes_on_the_results": {"warnings": ["Alone, the slab of Sc₂C has rearranged, moving an atom of Sc by 1.9 Å. Its bare levels are that slab's, and the work is measured against it."]}, "run_times": ["structure search with the learned potential PET-MAD and D3 (47 atoms): 136 s on 16 vCPUs (AMD EPYC).", "r²SCAN+rVV10 relaxation of a slab in our DFT code, 2 runs (20 to 47 atoms): 24 to 328 s each on 16 vCPUs (AMD EPYC).", "r²SCAN+rVV10 single point of a slab in our DFT code, 2 runs (20 to 47 atoms): 46 to 151 s each on 16 vCPUs (AMD EPYC, Intel Xeon).", "r²SCAN+rVV10 relaxation of a slab in our DFT code (27 atoms): 75 s on 16 vCPUs (AMD EPYC).", "r²SCAN+rVV10 single point of a slab in our DFT code (27 atoms): 112 s on 16 vCPUs (Intel Xeon)."]}